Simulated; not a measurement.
{"title": "N in place of Si, by its depth in Si(001)-2×1, strained by +1.5% in its plane", "sort": "surface segregation", "process": "epitaxy on Si from the vapour, or its doping, pretreatment or contamination", "equation": "N (deep) + Si (shallow) → N (shallow) + Si (deep)", "surface": "Si(001)-2×1, strained by +1.5% in its plane: rows of dimers, eight to a cell. It is clean.", "series": [{"series": "surface segregation, as the dopant changes (crystal: Si; face: (001)-2×1; cover: none; strain: strained by +1.5% in its plane)", "what_changes": "the dopant", "here": "N"}, {"series": "surface segregation, as the strain changes (dopant: N; crystal: Si; face: (001)-2×1; cover: none)", "what_changes": "the strain", "here": "strained by +1.5% in its plane"}, {"series": "surface segregation, as the cover changes (dopant: N; crystal: Si; face: (001)-2×1; strain: strained by +1.5% in its plane)", "what_changes": "the cover", "here": "none"}], "method": {"slab": "The slab has 14 atomic layers, and was built, before its strain, at the bulk's r²SCAN+rVV10 lattice constants. Its lowest two layers are held, as is the underside's ending of H. The top's reconstruction and cover were chosen, and weren't tested against others. The dopant was relaxed from the lattice's sites, and from those with four neighbours in the lattice also with one bond stretched. No other form, such as an interstitial, was searched for. For this record DFT relaxed all but the 64 held atoms of the slab's 256 (Si₂₂₃NH₃₂), in a periodic cell of 15.61 by 15.61 Å at 90° (2.44 nm²) that is 30 Å high.", "dft": "Plane-wave PAW DFT in our DFT code, with a cutoff of 510 eV (around which the plane waves fade out), the single k-point (0.25, 0.25), Gaussian smearing of 0.02 eV and a dipole correction. Structures were converged on r²SCAN+rVV10's own forces, to 0.03 eV/Å unless a doubt says otherwise, by our optimiser, in which a learned potential only chooses the next point. Each energy is then a single point with a search for lower electronic states, magnetic ones included. The values in HSE06-D3(BJ), rev-vdW-DF2 and RPBE are such single points on r²SCAN+rVV10's structures, and not those methods' own minima or saddles. RPBE has no dispersion term, so can put a state that dispersion binds, as it does a large adsorbed molecule, far too high.", "search": "Each slab was relaxed by DFT from the built lattice, with no search for rebuilt forms, so a lower form may exist.", "warnings": "The optimiser's points go through the program's interface for dynamics, which can warn of a trajectory's energy whenever the search jumps to an unrelated structure. A real change of electronic state at a given structure shows against its single point, and is then listed as a doubt."}, "known_errors": ["This sort of step missed our check against measurements. Against 6 measured segregation enthalpies on Si(001) and Ge(001), r²SCAN+rVV10 was off by 0.29 eV on average (53% of their mean size), and too low in 4. On the same structures the error was 0.30 eV (53%) in HSE06-D3(BJ), 0.26 eV (47%) in rev-vdW-DF2, 0.28 eV (51%) in RPBE. Of 9 differences over 0.3 eV between those cases, r²SCAN+rVV10 had the right sign in 8, and was off by 0.39 eV (72%) on average. The references are all one laboratory's, from growth that may not have reached equilibrium, and no compound was checked.", "On our structures, mostly of non-metals, VASP's single points repeated 133 of r²SCAN+rVV10's barriers to 0.008 eV on average (1% of their mean size), and 159 reaction energies to 0.012 eV (1%). A finer k-mesh moved such values by under 0.01 eV on average (under 1%), and by 0.17 eV at most.", "Segregation energies can depend more on the k-mesh than that average, where the dopant gives a carrier. A dopant can also give its carrier to the surface's own states, and its energy then needn't have levelled off by the deep reference's layer.", "Energies are electronic ones, extrapolated to no smearing, with no zero-point, thermal or entropy terms and no spin–orbit coupling. They hold for this slab and coverage, and the slab's size wasn't varied for this case."], "doubts": ["Some of these results are doubtful; see the notes after them."], "values": [{"quantity": "segregation energy to the top atomic layer", "definition": "The neutral slab's energy with the N atom there, less that with it in the ninth atomic layer, so it's negative where the shallower site is favoured. There is one N atom to 244 Å² of the face, so neither state is the dilute bulk's. A state whose carrier was spread out was also relaxed from the structure and moments of one in which it's trapped.", "eV": {"r²SCAN+rVV10": -2.49, "HSE06-D3(BJ)": -2.34, "rev-vdW-DF2": -2.25, "RPBE": -2.24}, "agreement": "The slab's 3 methods with dispersion agree on the sign, and span 0.24 eV, or 10% of r²SCAN+rVV10's value. RPBE, without dispersion, has the same sign as r²SCAN+rVV10."}, {"quantity": "segregation energy to the second atomic layer", "definition": "As for the value before, at this site.", "eV": {"r²SCAN+rVV10": -1.0, "HSE06-D3(BJ)": -0.89, "rev-vdW-DF2": -1.01, "RPBE": -1.02}, "agreement": "The slab's 3 methods with dispersion agree on the sign, and span 0.12 eV, or 12% of r²SCAN+rVV10's value. RPBE, without dispersion, has the same sign as r²SCAN+rVV10."}, {"quantity": "segregation energy to the third atomic layer (between the dimer rows)", "definition": "As for the value before, at this site.", "eV": {"r²SCAN+rVV10": 0.15, "HSE06-D3(BJ)": 0.26, "rev-vdW-DF2": 0.22, "RPBE": 0.21}, "agreement": "The slab's 3 methods with dispersion agree on the sign, and span 0.11 eV, or 73% of r²SCAN+rVV10's value. RPBE, without dispersion, has the same sign as r²SCAN+rVV10."}, {"quantity": "segregation energy to the third atomic layer (under a dimer row)", "definition": "As for the value before, at this site.", "eV": {"r²SCAN+rVV10": -1.43, "HSE06-D3(BJ)": -1.31, "rev-vdW-DF2": -1.45, "RPBE": -1.38}, "agreement": "The slab's 3 methods with dispersion agree on the sign, and span 0.14 eV, or 10% of r²SCAN+rVV10's value. RPBE, without dispersion, has the same sign as r²SCAN+rVV10."}, {"quantity": "segregation energy to the fourth atomic layer (between the dimer rows)", "definition": "As for the value before, at this site.", "eV": {"r²SCAN+rVV10": 0.1, "HSE06-D3(BJ)": 0.18, "rev-vdW-DF2": 0.05, "RPBE": 0.01}, "agreement": "The slab's 3 methods with dispersion agree on the sign, and span 0.13 eV."}, {"quantity": "segregation energy to the fourth atomic layer (under a dimer row)", "definition": "As for the value before, at this site.", "eV": {"r²SCAN+rVV10": -1.79, "HSE06-D3(BJ)": -1.5, "rev-vdW-DF2": -1.56, "RPBE": -1.63}, "agreement": "The slab's 3 methods with dispersion agree on the sign, and span 0.29 eV, or 16% of r²SCAN+rVV10's value. RPBE, without dispersion, has the same sign as r²SCAN+rVV10."}, {"quantity": "segregation energy to the sixth atomic layer", "definition": "As for the value before, at this site.", "eV": {"r²SCAN+rVV10": 0.06, "HSE06-D3(BJ)": 0.21, "rev-vdW-DF2": -0.11, "RPBE": -0.01}, "agreement": "The slab's 3 methods with dispersion disagree on the sign, and span 0.32 eV."}], "notes": ["HSE06-D3(BJ)'s values are less sure, since the program warned of the state “N in the top atomic layer”, the state “N in the second atomic layer”, the state “N in the third atomic layer (between the dimer rows)”, the state “N in the third atomic layer (under a dimer row)”, the state “N in the fourth atomic layer (between the dimer rows)”, the state “N in the fourth atomic layer (under a dimer row)” and the state “N in the sixth atomic layer” (dispersion reference change, gap may close)."], "states": {"about": "All of these are r²SCAN+rVV10's, unless a key names another method. An atom's number is its place in the cell, and a bonded neighbour is any atom within about 1.3 times the sum of the covalent radii, which at a saddle can be a mere contact. Bader's charges are left out where their basins were doubtful, and on a slab with covalent bonds between like atoms, where their signs can mislead. Löwdin's are on another scale, and are too positive by the electrons that their orbitals miss, as their mean shows. Atoms' moments are Hirshfeld's. A slab's gap and edges are those of the whole thin slab at its k-points, surface states and underside included, so they aren't the material's own. Those points omit Γ, so they can overstate even the slab's gap, and serve only to compare states. The dipole is the whole cell's, and is positive where its positive end is on top.", "each": [{"state": "N in the top atomic layer", "formula": "Si₂₂₃NH₃₂", "forms_relaxed_by_dft": 2, "bonded_neighbours_Å": {"N11": "Si12 1.80, Si23 1.83, Si27 1.84"}, "loewdin_charges_e": {"N11": -0.85, "mean of all atoms": 0.04}, "moments_muB": {"cell": 1.0, "Si12": 0.51}, "gap_eV": {"r²SCAN+rVV10": 0.39, "HSE06-D3(BJ)": 0.73}, "band_edges_from_the_vacuum_eV": {"r²SCAN+rVV10": {"highest_filled": -5.15, "lowest_empty": -4.77}, "HSE06-D3(BJ)": {"highest_filled": -5.3, "lowest_empty": -4.57}}, "dipole_e_Å": -0.28, "positions_Å": "N11 8.62 7.80 23.56; Si12 10.37 7.80 23.99; Si23 8.04 6.15 23.02; Si27 8.04 9.46 23.02"}, {"state": "N in the second atomic layer", "formula": "Si₂₂₃NH₃₂", "forms_relaxed_by_dft": 5, "bonded_neighbours_Å": {"N23": "Si11 1.77, Si38 1.87, Si39 1.87"}, "loewdin_charges_e": {"N23": -0.85, "mean of all atoms": 0.04}, "moments_muB": {"cell": 1.0, "Si7": 0.32, "Si8": 0.25}, "gap_eV": {"r²SCAN+rVV10": 0.39, "HSE06-D3(BJ)": 0.72}, "band_edges_from_the_vacuum_eV": {"r²SCAN+rVV10": {"highest_filled": -5.23, "lowest_empty": -4.84}, "HSE06-D3(BJ)": {"highest_filled": -5.36, "lowest_empty": -4.63}}, "dipole_e_Å": -0.37, "positions_Å": "Si11 8.59 7.71 23.36; N23 7.97 6.30 22.48; Si38 6.23 5.99 21.86; Si39 9.54 5.83 21.60"}, {"state": "N in the third atomic layer (between the dimer rows)", "formula": "Si₂₂₃NH₃₂", "forms_relaxed_by_dft": 3, "bonded_neighbours_Å": {"N38": "Si22 1.82, Si58 1.85, Si54 1.86"}, "loewdin_charges_e": {"N38": -0.86, "mean of all atoms": 0.04}, "moments_muB": {"cell": 1.0, "Si23": 0.46, "Si5": 0.44, "Si6": -0.3}, "gap_eV": {"r²SCAN+rVV10": 0.29, "HSE06-D3(BJ)": 0.54}, "band_edges_from_the_vacuum_eV": {"r²SCAN+rVV10": {"highest_filled": -5.02, "lowest_empty": -4.74}, "HSE06-D3(BJ)": {"highest_filled": -5.09, "lowest_empty": -4.55}}, "dipole_e_Å": -0.28, "positions_Å": "Si22 4.00 5.94 22.56; N38 5.39 5.88 21.38; Si54 5.72 4.24 20.58; Si58 5.75 7.49 20.55"}, {"state": "N in the third atomic layer (under a dimer row)", "formula": "Si₂₂₃NH₃₂", "forms_relaxed_by_dft": 3, "bonded_neighbours_Å": {"N39": "Si59 1.91, Si55 1.91, Si24 2.01, Si23 2.01"}, "loewdin_charges_e": {"N39": -0.78, "mean of all atoms": 0.04}, "moments_muB": {"cell": 1.0, "Si4": 0.15, "Si15": 0.15}, "gap_eV": {"r²SCAN+rVV10": 0.25, "HSE06-D3(BJ)": 0.42}, "band_edges_from_the_vacuum_eV": {"r²SCAN+rVV10": {"highest_filled": -5.09, "lowest_empty": -4.84}, "HSE06-D3(BJ)": {"highest_filled": -5.08, "lowest_empty": -4.66}}, "dipole_e_Å": -0.4, "positions_Å": "Si23 8.22 5.91 22.64; Si24 11.29 5.80 22.64; N39 9.75 5.85 21.34; Si55 9.76 4.19 20.39; Si59 9.75 7.51 20.39"}, {"state": "N in the fourth atomic layer (between the dimer rows)", "formula": "Si₂₂₃NH₃₂", "forms_relaxed_by_dft": 3, "bonded_neighbours_Å": {"N58": "Si42 1.84, Si74 1.85, Si75 1.85"}, "loewdin_charges_e": {"N58": -0.86, "mean of all atoms": 0.04}, "moments_muB": {"cell": 1.0, "Si38": 0.48}, "gap_eV": {"r²SCAN+rVV10": 0.36, "HSE06-D3(BJ)": 0.7}, "band_edges_from_the_vacuum_eV": {"r²SCAN+rVV10": {"highest_filled": -5.2, "lowest_empty": -4.84}, "HSE06-D3(BJ)": {"highest_filled": -5.34, "lowest_empty": -4.63}}, "dipole_e_Å": -0.36, "positions_Å": "Si42 5.85 9.46 21.41; N58 5.86 8.24 20.04; Si74 4.29 7.92 19.11; Si75 7.44 7.92 19.14"}, {"state": "N in the fourth atomic layer (under a dimer row)", "formula": "Si₂₂₃NH₃₂", "forms_relaxed_by_dft": 3, "bonded_neighbours_Å": {"N59": "Si39 1.82, Si75 1.83, Si76 1.84"}, "loewdin_charges_e": {"N59": -0.88, "mean of all atoms": 0.04}, "moments_muB": {"cell": 1.0, "Si11": 0.36}, "gap_eV": {"r²SCAN+rVV10": 0.24, "HSE06-D3(BJ)": 0.41}, "band_edges_from_the_vacuum_eV": {"r²SCAN+rVV10": {"highest_filled": -5.01, "lowest_empty": -4.77}, "HSE06-D3(BJ)": {"highest_filled": -4.99, "lowest_empty": -4.58}}, "dipole_e_Å": -0.32, "positions_Å": "Si39 9.76 6.12 21.22; N59 9.76 7.44 19.96; Si75 8.13 7.72 19.17; Si76 11.39 7.72 19.17"}, {"state": "N in the sixth atomic layer", "formula": "Si₂₂₃NH₃₂", "forms_relaxed_by_dft": 4, "bonded_neighbours_Å": {"N87": "Si102 2.00, Si75 2.03, Si103 2.05, Si71 2.05"}, "loewdin_charges_e": {"N87": -0.73, "mean of all atoms": 0.04}, "moments_muB": {"cell": 1.0, "Si3": 0.11}, "gap_eV": {"r²SCAN+rVV10": 0.12, "HSE06-D3(BJ)": 0.16}, "band_edges_from_the_vacuum_eV": {"r²SCAN+rVV10": {"highest_filled": -4.99, "lowest_empty": -4.88}, "HSE06-D3(BJ)": {"highest_filled": -4.89, "lowest_empty": -4.73}}, "dipole_e_Å": -0.69, "positions_Å": "Si71 7.75 4.17 18.82; Si75 7.78 7.53 18.81; N87 7.76 5.86 17.65; Si102 6.13 5.85 16.49; Si103 9.49 5.85 16.54"}, {"state": "N in the ninth atomic layer", "formula": "Si₂₂₃NH₃₂", "forms_relaxed_by_dft": 3, "bonded_neighbours_Å": {"N139": "Si122 1.84, Si155 1.86, Si151 1.86"}, "loewdin_charges_e": {"N139": -0.86, "mean of all atoms": 0.04}, "moments_muB": {"cell": 1.0, "Si123": 0.48}, "gap_eV": {"r²SCAN+rVV10": 0.37, "HSE06-D3(BJ)": 0.71}, "band_edges_from_the_vacuum_eV": {"r²SCAN+rVV10": {"highest_filled": -5.21, "lowest_empty": -4.84}, "HSE06-D3(BJ)": {"highest_filled": -5.34, "lowest_empty": -4.63}}, "dipole_e_Å": -0.33, "positions_Å": "Si122 6.09 7.80 14.62; N139 7.36 7.80 13.29; Si151 7.70 6.19 12.44; Si155 7.70 9.41 12.44"}]}, "notes_on_the_results": {"doubts": ["As DFT relaxed the state “N in the fourth atomic layer (under a dimer row)”, Si15–Si43 formed.", "The slab is bonded otherwise in the state “N in the top atomic layer” than in “N in the ninth atomic layer” (Si123–Si139 formed), so the energy between them includes that rebuilding.", "The slab is bonded otherwise in the state “N in the second atomic layer” than in “N in the ninth atomic layer” (Si123–Si139 formed, and Si7–N23 parted), so the energy between them includes that rebuilding.", "The slab is bonded otherwise in the state “N in the third atomic layer (between the dimer rows)” than in “N in the ninth atomic layer” (Si123–Si139 formed, and Si23–N38 parted), so the energy between them includes that rebuilding.", "The slab is bonded otherwise in the state “N in the third atomic layer (under a dimer row)” than in “N in the ninth atomic layer” (Si7–Si35, Si12–Si43 and Si123–Si139 formed), so the energy between them includes that rebuilding.", "The slab is bonded otherwise in the state “N in the fourth atomic layer (between the dimer rows)” than in “N in the ninth atomic layer” (Si123–Si139 formed, and Si38–N58 parted), so the energy between them includes that rebuilding.", "The slab is bonded otherwise in the state “N in the fourth atomic layer (under a dimer row)” than in “N in the ninth atomic layer” (Si15–Si43, Si16–Si43 and Si123–Si139 formed, and Si43–N59 parted), so the energy between them includes that rebuilding.", "The slab is bonded otherwise in the state “N in the sixth atomic layer” than in “N in the ninth atomic layer” (Si123–Si139 formed), so the energy between them includes that rebuilding.", "In the state “N in the second atomic layer”, Si7–N23 has opened to 3.21 Å, so the dopant doesn't have all of that site's bonds."]}, "run_times": ["a run of our DFT code that needed more memory, 25 runs (256 atoms): 633 to 3,956 s each on 16 vCPUs (AMD EPYC, Intel Xeon).", "r²SCAN+rVV10 relaxation in our DFT code, with the learned potential PET-MAD choosing the steps, 25 runs (256 atoms): 810 to 3,373 s each on 32 vCPUs (AMD EPYC, Intel Xeon).", "r²SCAN+rVV10 single point in our DFT code, with a search for lower electronic states, 26 runs (256 atoms): 381 to 1,635 s each on 16 vCPUs (AMD EPYC, AMD EPYC 9755, Intel Xeon, Intel Xeon 6975P-C).", "r²SCAN+rVV10 relaxation in our DFT code, with the learned potential PET-MAD choosing the steps (256 atoms): 2,576 s on 16 vCPUs (Intel Xeon).", "rev-vdW-DF2 single point in our DFT code, with a search for lower electronic states, 8 runs (256 atoms): 189 to 1,268 s each on 16 vCPUs (AMD EPYC, Intel Xeon, Intel Xeon 6975P-C).", "RPBE single point in our DFT code, with a search for lower electronic states, 8 runs (256 atoms): 240 to 657 s each on 16 vCPUs (AMD EPYC, Intel Xeon, Intel Xeon 6975P-C).", "HSE06-D3(BJ) single point in our DFT code, with a search for lower electronic states, 8 runs (256 atoms): 33 to 39 s each on one H100."]}